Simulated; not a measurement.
{"formula": "Ni2MnBr6", "space_group": "C2/m", "property": "band gap", "method": {"name": "HSE06, without phonons or spin–orbit coupling", "program": "dft", "known_error": "In our tests on 44 magnetic insulators of 3d metals, HSE06 missed the measured gap, mostly an edge of absorption, by 0.7 eV on average, and was usually too wide."}, "notes": ["Whether the gap is direct is judged in the zone of the magnetic cell, which is twice as large as the crystal's primitive cell and folds its bands.", "Excitations within a partly filled d shell can absorb light far below this gap.", "The remaining notes are on the crystal's structure and ground state.", "r²SCAN+U+rVV10 can choose the wrong magnetic order, or give one to a crystal that really has none."], "structure": {"cell": {"a": 13.976, "b": 3.718, "c": 8.954, "beta": 106.21}, "sites": [["Ni", "4i", 0.3319, 0, 0.6634], ["Mn", "2a", 0, 0, 0], ["Br", "4i", 0.0372, 0, 0.3102], ["Br", "4i", 0.2987, 0, 0.3684], ["Br", "4i", 0.3587, 0, 0.9596]], "relaxed_in": "r²SCAN+U+rVV10 (U = 2.4 eV on Ni and 1.7 eV on Mn)", "starting_structure": "a calculated one from the Alexandria database"}, "values": {"band_gap_eV": 3.06, "gap_type": "indirect, but nearly direct", "least_direct_gap_eV": 3.07, "sizes_of_the_largest_moments_within_atomic_spheres_μB": {"Mn": 4.54, "Ni": 1.64, "Br": 0.14}}, "ground_state": {"method": "r²SCAN+U+rVV10", "program": "dft", "energy_above_hull_meV_per_atom": 8, "band_gap_eV": 2.16, "magnetic_order": "antiferromagnetic"}, "run_times": {"this_property": ["HSE06 single point with band energies (18 atoms, 24 k-points, bands at 6 k-points, spin-polarised): 2.1 min on 16 vCPUs (Intel Xeon)."]}}